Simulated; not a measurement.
{"formula": "SrCaLa2", "space_group": "R3m", "property": "optical response and colour of a metal", "method": {"name": "r²SCAN", "program": "dft", "known_error": "In our tests on 21 metals, its reflectance near 633 nm missed the measured one by 4 percentage points in the median, but by 19 to 28 in copper, TiN and AuAl₂, and in an earlier test by 38 in VN."}, "notes": ["The spectrum is that of independent particles, without local fields or spin–orbit coupling. The free electrons' damping isn't calculated, but taken as 0.1 eV. The transitions between bands are smeared by 0.1 eV, and their lifetimes, which would smooth peaks and dips, are left out.", "A reflectance is a flat surface's at normal incidence, and the colour is that of its mirror reflection in daylight. They and ε are means over polarisations. The film is free-standing and has that mean ε, and the sunlight is AM1.5G. The sphere is far smaller than the wavelength, and a value for a range is a mean over photon energy.", "These are the figures of the magnetic order that is given, and can change much with that order. The plasma energy and colour can be far off if the moments are false. r²SCAN misplaces the f levels of La, so the transitions from or to them are unreliable.", "The lowest plasmon is taken as the first energy at which ε₁ rises through zero with an ε₂ under 2, or under 5 if that zero is sharp. The strongest peak of energy loss can lie far higher. Over 8 eV ε₁ often grazes zero, so the plasmon can be many eV wide, and another zero could have counted. Its energy hasn't been tested against measurement.", "The remaining notes are on the crystal's structure and ground state.", "r²SCAN can give a metal moments that are too large, or that the real one lacks, and can choose the wrong order."], "caution": "The crystal's structure or ground state is in some doubt; see the notes after the results.", "structure": {"cell": {"a": 3.96, "c": 39.199}, "sites": [["Sr", "3a", 0, 0, 0], ["Ca", "3a", 0, 0, 0.2451], ["La", "3a", 0, 0, 0.4954], ["La", "3a", 0, 0, 0.7536]], "relaxed_in": "r²SCAN", "starting_structure": "a calculated one from the Alexandria database"}, "values": {"unscreened_plasma_energy_of_free_electrons_eV": 1.61, "polarisation_of_plasmon_and_onset": "none, as they are those of the mean ε", "lowest_plasmon_eV": 8.93, "interband_onset_eV": null, "reflectance_percent": {"450 nm": 60, "550 nm": 59, "633 nm": 60, "650 nm": 61}, "permittivity_at_633_nm": {"ε1": -7.1, "ε2": 15}, "interband_ε2": {"0.5 eV": 54, "0.75 eV": 41, "1 eV": 32, "1.25 eV": 24, "1.5 eV": 24, "2 eV": 15, "3 eV": 5.5, "5 eV": 2.0}, "plasmonic_quality_−ε1/ε2_at_633_nm": 0.46, "colour_CIELAB": {"L*": 81, "a*": 1, "b*": 0, "C*": 1}, "sunlight_absorbed_by_an_opaque_piece_percent": 40, "daylight_through_a_10_nm_film_percent": 33, "width_of_hyperbolic_range_eV": 0.0, "absorption_of_a_small_sphere_in_water_um2_per_um3": {"400 to 700 nm": 28, "700 to 1350 nm": 5.9}, "mean_interband_ε2_from_800_to_2500_nm": 33}, "ground_state": {"method": "r²SCAN", "program": "dft", "energy_above_hull_meV_per_atom": 36, "magnetic_order": "ferromagnetic", "kind_of_order_is_decided_in_this_method": false}, "notes_on_the_results": {"notes": ["The mean ε₁ first rises through zero at 0.13 eV, but with an ε₂ of 116 that is too damped to count as a plasmon. The lowest zero that is sharp, or has little loss, is the plasmon at 8.93 eV.", "Up to 8 eV, the mean ε₂ of the transitions between bands has a local peak of 2.6 at 6.0 eV. It is already over 1 at 0.3 eV, the lowest energy that is looked at, so no onset is given. A clear window, in which it stays under 1 just above the plasmon, is looked for only where the plasmon lies under 5 eV.", "At 633 nm, depending on the polarisation, it reflects 61% across c and 58% along c, a contrast of 3 points.", "Between 0.5 and 5 eV, a small sphere of it in water absorbs with its most prominent peak at 4.44 eV, where its cross-section for each volume is 142 μm² per μm³ and ε is −2.2 + 2.6i for the polarisation that absorbs most. The sphere's plasmon needs ε₁ near −3.5 and a small ε₂.", "From 0.58 eV to 1.03 eV, ε₁ is negative for one polarisation and positive for another, and that is the widest of several such stretches. But to count as hyperbolic it has to be larger in size than ε₂ in both, and no such range is 0.05 eV wide. Within that stretch it comes nearest at 0.76 eV, where ε is 9.8 + 41i across c and −10 + 41i along c.", "The remaining notes are on the crystal's structure and ground state.", "The magnetic order is undecided, since no order with opposed spins was tried."]}, "run_times": {"this_property": ["r²SCAN single point with independent-particle optics (4 atoms, 1,352 k-points, 103 bands, k·p interpolation between the k-points, spin-polarised): 1.8 min on 16 vCPUs (AMD EPYC)."]}}